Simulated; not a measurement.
{"formula": "MnCu3", "space_group": "I4/mmm", "property": "phonon-limited electrical resistivity", "method": {"name": "Harmonic phonons and their coupling to each spin's electrons by linear response in PBEsol, without spin–orbit coupling, and then the Boltzmann equation with the spins held in the ground state's order, whose result our own script scales to the converged plasma energies", "program": "dft", "known_error": "It leaves out magnons and disorder of the spins, and in our tests it gave 0.24 to 0.79 times the measured resistivities of seven magnets that are ordered at 300 K, and Fe's current a polarisation of 21%, against 77% measured in a film (arXiv:2412.20531)."}, "notes": ["Its metals are perfectly ordered here, and a real alloy of them may not be. The resistivity is the ordered model's. Scattering by disorder is left out, and can far outweigh the phonons', so the disordered alloy's may be many times higher.", "The mesh of phonons stands for a supercell 13 Å wide.", "The resistivity that is given without an axis is the inverse of the conductivity's mean over directions, any mean free path is a mean too, and each plasma energy a root mean square.", "Magnons and disorder of the spins are left out. They add to the resistivity and mix the two spins' currents, the more so the nearer the ordering temperature is, which isn't calculated here.", "A magnet's phonons are interpolated plainly, with no correction from the mesh for the Fermi surface, which can put λ a fifth or more off.", "These numbers are for spins that are held in order, which can itself make directions differ. If the real crystal orders only below 300 K, or not at all, then at 300 K its current isn't polarised, and any disordered moments may scatter more than the phonons do.", "It's in PBEsol since we don't run r²SCAN's linear response on magnets.", "The remaining notes are on the crystal's structure and ground state.", "r²SCAN can give a metal moments that are too large, or that the real one lacks, and can choose the wrong order."], "caution": "Some of these results are doubtful; see the notes after them.", "values": {"resistivity_300K_microohm_cm": 4.0, "resistivity_by_axis_300K_microohm_cm": {"a": 4.4, "c": 3.4}, "current_weighted_mean_free_path_300K_nm": 34, "currents_spin_polarisation_towards_the_majority_percent": 77, "largest_size_of_that_polarisation_along_any_direction_percent": 91, "carriers_by_spin": {"majority": {"plasma_energy_eV": 5.4, "states_at_fermi_level_per_eV_per_atom": 0.14, "electron_phonon_coupling_lambda": 0.11, "transport_electron_phonon_coupling": 0.12}, "minority": {"plasma_energy_eV": 2.8, "states_at_fermi_level_per_eV_per_atom": 0.26, "electron_phonon_coupling_lambda": 0.19, "transport_electron_phonon_coupling": 0.23}}}, "structure": {"cell": {"a": 3.641, "c": 7.394}, "sites": [["Mn", "2a", 0, 0, 0], ["Cu", "2b", 0, 0, 0.5], ["Cu", "4d", 0, 0.5, 0.25]], "relaxed_in": "r²SCAN", "starting_structure": "a calculated one from the Alexandria database"}, "ground_state": {"method": "r²SCAN", "program": "dft", "energy_above_hull_meV_per_atom": 12, "magnetic_order": "ferromagnetic"}, "notes_on_the_results": {"notes": ["The values aren't for the structure given, but for the one to which it relaxes again in PBEsol, where its volume is 3.4% smaller and its cell's proportions change by 3%. The moments within its atoms' spheres are 9% below the ground state's, and its net moment is 3.81 μB per formula unit, against the ground state's 4.12.", "The current is shared between the spins by Ziman's formula, as if only phonons scattered, and no collision flipped a spin. Its polarisation is then +77% in the mean over directions, and runs from +67% to +91% with the direction.", "Any mean free path isn't scaled to the converged plasma energies, and its convergence wasn't checked. With an eighth of the points on the mesh for the Fermi surface, the resistivity differs by up to 3%. For any spin that carries much of the current, the full mesh's density of states is within 3% of the converged one. The phonons' own mesh wasn't refined. At q = (0.5, 0, 0.5) in the reciprocal axes of the cell that is given, where a distortion would double the primitive cell, the phonons are merely interpolated, so an instability there could be missed."]}, "run_times": {"this_property": ["PBEsol single point (4 atoms, 200 k-points, spin-polarised): 5 s on 4 vCPUs (AMD EPYC).", "PBEsol relaxation (4 atoms, 800 k-points, spin-polarised, 8 steps): 10 s on 4 vCPUs (AMD EPYC).", "PBEsol relaxation (4 atoms, 4,500 k-points, spin-polarised, 5 steps): 9 s on 16 vCPUs (AMD EPYC).", "PBEsol DFPT electron–phonon coupling with its ground state and Boltzmann resistivity (4 atoms, 864 k-points, 32-point q-mesh, 16,384-point fine k- and q-mesh, spin-polarised): 15 min on 60 vCPUs (Intel Xeon).", "Together these used 15 vCPU-hours."]}}